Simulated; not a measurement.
{"step": "MoOBr2* → MoBr2* + O*", "face": "Mo₃Si(110)", "about": "Part of a network of reactions for the thermal atomic layer deposition of Mo3Si on itself. The slab was cut from the crystal at rev-vdW-DF2's lattice (a = 4.891 Å), and is 6.7 Å thick, with its lowest 44% of atoms held and Si outermost. In rev-vdW-DF2 it had the lowest surface energy of 15 endings of 5 low-index faces that aren't polar, each in its smallest cell, at chemical potentials midway between those of the film's equilibria with its two neighbouring solids. In rev-vdW-DF2's tests of this slab with Cl, CO and an adatom, a finer k-mesh than the energies' moved an energy of adsorption by up to 0.008 eV (0.5%), a wider cell (where the site was the same) by 0.005 eV (0.3%), and more held layers by 0.05 eV (3.1%), where the percentages are of those energies' mean size.", "method": "Plane-wave PAW DFT in our DFT code. rev-vdW-DF2 made the structures and vibrations, from starts that learned potentials proposed, and r²SCAN+rVV10, optB88-vdW and RPBE are single points on those structures. optB88-vdW is close kin to rev-vdW-DF2, so their agreement shows little, and RPBE has no dispersion, so it binds large fragments too weakly. A star marks what is adsorbed. Each fragment is alone in its cell on a clean face, where a film that grows is crowded and rough. Energies are electronic, with no zero-point energy unless they say so. The slab is Mo48Si24, with its lowest 32 atoms held, in a cell of 1.35 nm² by 22.5 Å, with a dipole correction. Its k-mesh is 2×2 shifted for structures and 3×3 shifted for energies, which are extrapolated from a Gaussian smearing of 0.2 eV. Each energy had a search for lower electronic states. rev-vdW-DF2's also tested for a magnet, and the other methods have spin only where it found one. Wavenumbers are with the slab held still, so by the reduced mass the stretch of a bond to one of its atoms is too low, by up to about half where that atom is much the lighter. Reactants and products are each at their lowest found, and apart, from runs that aren't among those timed here. Atoms count as bonded within 1.22 times the sum of their covalent radii plus 0.1 Å, and hollows of different stacking aren't told apart.", "search": "The learned potential PET-MAD began 18 scans and 40 guesses with the bonds half made, and refined the lowest, which it also tried at 24 other places. Another learned potential climbed from 32 copies of the lowest tops. DFT tried 3 of the lowest paths, and a lower one may exist. Moves between sites and conformers are taken to be faster than the step. One calculator jumped between all these structures, which is the likely cause of any warning on its trajectory's energy.", "known_errors": ["Against 15 barriers of small molecules on Ru, Rh, Ir and NiAl, derived from measurements (three are those of functionals that match molecular beams, one of them RPBE), the mean absolute error was 0.41 eV (46% of the mean size) in rev-vdW-DF2, 0.50 (55%) in r²SCAN+rVV10, 0.35 (39%) in optB88-vdW and 0.16 (18%) in RPBE. On average rev-vdW-DF2 put the 7 from the gas 0.56 eV (77%) too low, the 5 splittings on the surface 0.29 eV (31%) too low and the 3 recombinations 0.28 eV (22%) too high. In rev-vdW-DF2, 29 differences between them of over 0.2 eV (0.87 on average) were 58% off, and 86% had the right sign. So rev-vdW-DF2 missed our pass mark (0.2 eV and 25%, with differences under 50% off and 85% right in sign). RPBE met it. Trends between faces are barely tested. No measured case had a halogen, a precursor or a large ligand, or was on Mo or a silicide.", "In all 26 whole reactions that were checked against tabulated enthalpies (of metal halides, carbonyls and RuO₄), all four methods put the way from the gaseous precursor to the film too far uphill, by a mean 1.6 to 1.9 eV a molecule (47% to 57% of the mean size). Their spread doesn't show this error, and how it's shared among the steps is unknown.", "A random 162 steps were searched again on PET-MAD alone, about three times as hard and from another seed. In rev-vdW-DF2 its top was over 0.1 eV lower (about 14% of a typical barrier) in 24, and that much higher in 11. Only 10 of the lower ones were converged saddles that lead to the products, and those were at most 0.5 eV lower.", "As a test of the program alone, VASP made r²SCAN+rVV10 single points on the same structures for 1099 steps of smaller fragments without spin. Its barriers differed from our DFT code's by a mean 0.004 eV (0.6% of their mean size), and by at most 0.03."], "outcome": "The top is a saddle that was converged on DFT's forces, with a negative curvature along its mode. DFT relaxations from its two sides gave the structures before and after it. Those could stop at 0.05 eV/Å, so either may be a shelf and no true minimum.", "top_above_the_reactants_eV": {"rev-vdW-DF2": 0.6, "r²SCAN+rVV10": 0.56, "optB88-vdW": 0.56, "RPBE": 0.43, "range": "0.17 eV, 32% of their mean size (0.04 eV without RPBE)"}, "reaction_energy_eV": {"rev-vdW-DF2": 0.14, "r²SCAN+rVV10": 0.18, "optB88-vdW": 0.12, "RPBE": 0.04, "range": "0.14 eV, 117% of their mean size (0.06 eV without RPBE)", "signs": "agree"}, "rates": {"about": "By transition-state theory, at kT/h over the highest in free energy of the top and the two sides, with no tunnelling, diffusion or count of equivalent paths. Where two fragments meet, a constant is per site, and is to be multiplied by both coverages. The adsorbate's atoms vibrate harmonically on a rigid slab, with imaginary modes and those under 50 cm⁻¹ raised to that, which understates the entropy of what is loosely bound.", "°C": [200, 300, 400], "forward": {"rev-vdW-DF2_zero_point_change_to_the_top_eV": -0.01, "rev-vdW-DF2_prefactor_over_the_top_at_300_°C_per_s": "2.4e+12", "log10_rate_constant_per_s": {"rev-vdW-DF2": [6.1, 7.2, 7.9], "r²SCAN+rVV10": [6.5, 7.5, 8.2], "optB88-vdW": [6.5, 7.6, 8.3], "RPBE": [7.8, 8.6, 9.2], "range": [1.7, 1.4, 1.3], "range_without_RPBE": [0.4, 0.4, 0.4]}}, "backward": {"rev-vdW-DF2_zero_point_change_to_the_top_eV": -0.01, "rev-vdW-DF2_prefactor_over_the_top_at_300_°C_per_s": "2.3e+12", "log10_rate_constant_per_s": {"rev-vdW-DF2": [7.5, 8.3, 8.9], "r²SCAN+rVV10": [8.4, 9.1, 9.6], "optB88-vdW": [7.8, 8.6, 9.1], "RPBE": [8.2, 8.9, 9.5], "range": [0.9, 0.8, 0.7], "range_without_RPBE": [0.9, 0.8, 0.7]}}}, "in_rev-vdW-DF2": {"apart": {"MoOBr2*": "Mo to 3 Mo and 2 Si; Br to 1 Mo and 1 Si; Br to 1 Mo; O to 1 Mo and 1 Si", "MoBr2*": "Mo to 5 Mo and 2 Si; Br to 1 Mo (×2)", "O*": "O to 2 Mo and 1 Si"}, "along_the_path": {"before": {"eV_against_the_top_on_the_structures_mesh": -0.39, "parting_Mo1–O4_Å": 2.12, "bonded": "Mo to 3 Mo and 2 Si; Br to 1 Mo; O to 2 Mo and 1 Si"}, "top": {"eV_against_the_top_on_the_structures_mesh": 0.0, "parting_Mo1–O4_Å": 2.77, "bonded": "Mo to 4 Mo and 2 Si; Br to 1 Mo; O to 2 Mo and 1 Si"}, "after": {"eV_against_the_top_on_the_structures_mesh": -0.12, "parting_Mo1–O4_Å": 3.37, "bonded": "Mo to 3 Mo and 2 Si; Br to 1 Mo; O to 2 Mo and 1 Si"}}, "at_the_top": {"bonds_to_the_slab_Å": {"Mo1–Si(s)": [2.46, 2.47], "Mo1–Mo(s)": [2.69, 2.96, 3.3, 3.44], "Br2–Mo(s)": [2.7], "O4–Si(s)": [1.71], "O4–Mo(s)": [2.12, 2.27]}, "own_bonds_Å": {"Mo1–Br2": 2.52, "Mo1–Br3": 2.46}, "bader_charge_e": -1.53, "bader_charges_e": {"Mo1": 0.71, "Br2": -0.43, "Br3": -0.44, "O4": -1.36}, "work_function_eV": {"clean": 4.7, "with_it": 5.13}, "d_band_centre_of_the_bonded_atoms_when_clean_eV": -0.35, "largest_move_of_a_slab_atom_Å": 0.2, "wavenumbers_cm-1": "55i 29 53 60 124 128 181 225 253 260 360 534", "structure_Å": "Mo1 0.00 0.00 1.06; Br2 0.06 -2.23 2.23; Br3 0.09 1.26 3.17; O4 -1.33 2.37 0.51; Mo(s) -0.06 0.12 -1.62; Mo(s) 1.93 -1.29 -1.48; Mo(s) 0.44 2.83 -0.56; Mo(s) -0.40 -2.54 -0.42; Si(s) 2.07 0.88 0.07; Si(s) -2.17 -0.63 0.06; Mo(s) -2.02 1.58 -1.50; Si(s) -2.06 3.86 0.08"}}, "run_times": ["a search for a fragment's poses with the learned potential PET-MAD (76 atoms): 520 s on 16 vCPUs (AMD EPYC).", "a search for a step's saddles with the learned potential PET-MAD (76 atoms): 721 s on 16 vCPUs (AMD EPYC).", "rev-vdW-DF2 search for a saddle and its ends in our DFT code, with the learned potential PET-MAD choosing the steps (76 atoms): 1,000 s on 16 vCPUs (AMD EPYC).", "rev-vdW-DF2 relaxation of a slab in our DFT code (72 atoms): 31 s on 16 vCPUs (AMD EPYC).", "rev-vdW-DF2 single point on a slab in our DFT code, with a search for lower electronic states, 3 runs (72 to 76 atoms): 19 to 490 s each on 16 vCPUs (AMD EPYC).", "r²SCAN+rVV10 single point on a slab in our DFT code, with a search for lower electronic states, 2 runs (72 to 76 atoms): 95 to 191 s each on 16 vCPUs (AMD EPYC).", "optB88-vdW single point on a slab in our DFT code, with a search for lower electronic states, 2 runs (72 to 76 atoms): 30 to 69 s each on 16 vCPUs (AMD EPYC).", "RPBE single point on a slab in our DFT code, with a search for lower electronic states, 2 runs (72 to 76 atoms): 39 to 54 s each on 16 vCPUs (AMD EPYC).", "searches for saddles and their ends with a learned potential, and not DFT (76 atoms): 9 s on one shared H100.", "rev-vdW-DF2 force constants of an adsorbate by finite differences in our DFT code (76 atoms): 711 s on 16 vCPUs (AMD EPYC)."]}